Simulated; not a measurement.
{"formula": "Ba6BiP3", "space_group": "P2_1/m", "property": "orbital make-up of the electronic states", "method": {"name": "r²SCAN+rVV10, with Löwdin's projections of the states", "program": "our DFT code", "known_error": "In our tests on 61 crystals, our DFT code and VASP agreed within 0.05 eV on a centre and 1 point on a share nine times in ten, but another choice of orbitals often changes a share by 10 to 60% of itself, and typically moves a centre by 0.1 eV, or by 0.3 for an early metal's d and 0.7 for a metal's p."}, "notes": ["Our DFT code projects the states on free atoms' orbitals, made orthogonal by Löwdin's method, and our own script averages over energy, so counts and shares are approximate.", "A shell's centre is the mean energy of the middle 80% of its filled states, over all its element's atoms, and its marks are the means around their 10% and 90% points. Its count includes its share of the bonds, so a formally empty shell has one too.", "Energies are from the valence-band top, and states are counted down to −17 eV. A shell may have gaps between its marks, so its centre is a mean and needn't be a level. Weight in a distant band can pull a mark far out, and the centre too.", "The shares of the highest filled and the lowest empty state are means over any states that are degenerate with them. Those within 0.3 eV can differ, since a flatter band nearby can outweigh that state.", "The rest of the states lies in shells that aren't named, such as most elements' outer s, or in no orbital, as between the atoms. Most metals' empty p shells aren't projected on, so their neighbours' counts and shares take in part of that weight.", "The empty d shell of Ba is projected on for the shares, and not for the counts.", "The d shell of Ba is wide enough to take in part of the neighbours' states, so its weight in the filled states can be too high.", "These states are calculated without spin–orbit coupling, which would split Ba 5p and Bi 6p.", "The remaining notes are on the crystal's structure and ground state.", "Without spin–orbit coupling, the gap in r²SCAN+rVV10 of a compound of Pb, Bi or Po can be far wider than the real one, as it is in PbTe and Bi₂Te₃.", "With spin–orbit coupling a gap in r²SCAN+rVV10 is usually too narrow, so it needn't be nearer the real one than the gap without."], "structure": {"cell": {"a": 12.933, "b": 4.862, "c": 13.396, "beta": 107.54}, "sites": [["Ba", "2e", 0.0304, 0.25, 0.3985], ["Ba", "2e", 0.1053, 0.25, 0.9461], ["Ba", "2e", 0.377, 0.25, 0.5454], ["Ba", "2e", 0.5799, 0.25, 0.9125], ["Ba", "2e", 0.7031, 0.25, 0.2414], ["Ba", "2e", 0.7829, 0.25, 0.7282], ["Bi", "2e", 0.4377, 0.25, 0.2985], ["P", "2e", 0.0415, 0.25, 0.1688], ["P", "2e", 0.3374, 0.25, 0.911], ["P", "2e", 0.8169, 0.25, 0.4945]], "relaxed_in": "r²SCAN+rVV10", "starting_structure": "a calculated one from the Alexandria database"}, "values": {"filled_shells": {"Ba 5p": {"electrons_per_atom": 6.0, "centre_eV": -13.59, "lower_mark_eV": -14.0, "upper_mark_eV": -13.2}, "Bi 6s": {"electrons_per_atom": 1.8, "centre_eV": -9.53, "lower_mark_eV": -9.8, "upper_mark_eV": -9.5}, "Bi 6p": {"electrons_per_atom": 4.9, "centre_eV": -1.01, "lower_mark_eV": -1.9, "upper_mark_eV": -0.5}, "P 3p": {"electrons_per_atom": 5.0, "centre_eV": -1.31, "lower_mark_eV": -2.0, "upper_mark_eV": -0.8}}, "shares_within_0.3_eV_of_the_valence_band_top_percent": {"Bi 6p": 62, "Ba 5d": 22, "P 3p": 12, "the rest": 4}, "shares_within_0.3_eV_of_the_conduction_band_bottom_percent": {"Ba 5d": 85, "P 3p": 3, "Bi 6p": 1, "the rest": 11}, "shares_of_the_highest_filled_state_percent": {"Bi 6p": 62, "P 3p": 21, "Ba 5d": 13, "the rest": 4}, "shares_of_the_lowest_empty_state_percent": {"Ba 5d": 93, "P 3p": 1, "the rest": 6}}, "ground_state": {"method": "r²SCAN+rVV10", "program": "our DFT code", "energy_above_hull_meV_per_atom": 18, "magnetic_order": "none"}, "notes_on_the_results": {"notes": ["The highest energy at which Ba 5p holds most of the states is −13.13 eV, and the next band begins 3.45 eV above that."]}, "run_times": {"this_property": ["Our DFT code, r²SCAN+rVV10 single point with density of states, 2 runs (20 atoms, 54 k-points, 300-point k-mesh for the density of states): 86 s to 1.8 min each on 16 vCPUs (AMD EPYC).", "Of these, the runs added for the analysis of the shells (methods run: r²SCAN+rVV10) used 23 vCPU-minutes.", "Of these, the runs added for the analysis of the band edges (methods run: r²SCAN+rVV10) used 29 vCPU-minutes.", "A calculation may also rest on runs that weren't added for it."]}}